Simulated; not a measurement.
{"formula": "MgSO4·H2O", "space_group": "C2/c", "property": "point defect", "of": {"defect": "Cu on Mg's site"}, "method": {"name": "DD-RSH-CAM supercell at one k-point, with the atoms held where r²SCAN left them after a search in PBEsol, and corrected for its size", "program": "VASP 6.6.1, with our DFT code for the band gap and the permittivities, and pydefect 0.10.1 for the correction", "known_error": "Four deep acceptors' levels were 0.4 to 1.2 eV deeper than measured."}, "notes": ["Charges from +1 to −3 were calculated, in a supercell of 90 atoms whose images lie 10.3 Å apart. There, at one mean-value k-point, away from Γ, VASP relaxed 17 defect structures with PBEsol, and then, with r²SCAN, the best at each charge that the defect held. A relaxation stops, often at its first step in the second functional, once it is predicted to gain under 4 meV more in the first or 8 meV in the second, and that gain is counted. One that runs out of steps may have up to 50 meV left. The size correction (after Kumagai and Oba) uses a static permittivity of 4.5 to 7.8 by axis.", "VASP then ran DD-RSH-CAM on three of the defect's structures and on the perfect cell, with the atoms held. Those are the states that were stable in r²SCAN or might become so, with any other spin that lay lowest in PBEsol but that neither of the two could hold, and the hybrid hasn't tested any other charge. The valence-band top is the perfect cell's highest level, moved by r²SCAN's step from its k-point to the true top, and the gap of 10.8 eV is DD-RSH-CAM's by our DFT code. DD-RSH-CAM's share of exact exchange falls from 100% at short range to 42% at long range, which is the inverse of the crystal's electronic permittivity, and is half way between at 0.3 Å.", "Where Cu has a partly filled d or f shell, its levels are less sure, since its structures and spins come from semilocal functionals, and a hybrid too can misplace such a shell.", "Each charge's spin was chosen at a k-point that splits degenerate levels, and in PBEsol unless another came close there, so a higher one may be the true one. Only the nearest neighbours are listed, so longer bonds may be left out.", "In our tests on nine oxides of Zn, Cd or main-group metals, DD-RSH-CAM's gap was always wider than the measured one, by 0.7 eV on average. So this gap may be too wide, and levels may lie nearer one edge or both than is given.", "The remaining notes are on the crystal's structure and ground state.", "The gap in r²SCAN is typically 20 to 30% too narrow, by our tests."], "caution": "Some of these results are doubtful; see the notes after them.", "values": {"host_band_gap_eV": 10.79, "stable_charges": [1, 0, -1], "transition_levels": [{"charges": "+1/0", "above_valence_band_eV": 1.21, "below_conduction_band_eV": 9.58}, {"charges": "0/-1", "above_valence_band_eV": 7.59, "below_conduction_band_eV": 3.2}]}, "structure": {"cell": {"a": 6.783, "b": 7.775, "c": 7.507, "beta": 116.09}, "sites": [["Mg", "4c", 0.25, 0.25, 0], ["H", "8f", 0.0875, 0.0439, 0.7057], ["S", "4e", 0, 0.4113, 0.25], ["O", "4e", 0, 0.8812, 0.25], ["O", "8f", 0.0259, 0.3037, 0.1013], ["O", "8f", 0.1972, 0.477, 0.8466]], "relaxed_in": "r²SCAN", "starting_structure": "a measured one from the Crystallography Open Database"}, "ground_state": {"method": "r²SCAN", "program": "our DFT code", "energy_above_hull_meV_per_atom": 0, "magnetic_order": "none"}, "notes_on_the_results": {"notes": ["As the Fermi level rises through the gap, the defect's charge goes from +1 to 0, then −1. (+1/0) lies 1.21 eV above the valence-band top and 9.58 eV below the conduction-band bottom. (0/−1) lies 7.59 eV above the valence-band top and 3.20 eV below the conduction-band bottom.", "Counting from the valence-band top, the study from r²SCAN's energies, in HSE06's gap of 7.7 eV, has (+1/0) at 1.12 eV; (0/−1) at 4.36 eV. That puts (+1/0) 6.55 eV and (0/−1) 3.31 eV below HSE06's conduction-band bottom.", "At a charge of −1, it has 6 O at 2.15 to 2.33 Å and 2 H at 2.59 Å, where Mg had 6 O at 2.02 to 2.15 Å and 2 H at 2.55 Å. At a charge of 0, with one unpaired electron and 91% of the atoms' spin on one Cu, it has 6 O at 1.98 to 2.30 Å, where Mg had 6 O at 2.02 to 2.15 Å. At a charge of +1, with two unpaired electrons and 70% of the atoms' spin on one Cu, it has 6 O at 1.98 to 2.06 Å, where Mg had 6 O at 2.02 to 2.15 Å.", "At a charge of +1, DD-RSH-CAM leaves a force of 1.3 eV/Å, net of any in the perfect cell, on an atom, so that state might gain up to some tenths of an eV by relaxing."]}, "run_times": {"this_property": ["Our DFT code, r²SCAN DFPT permittivity and Born charges with their ground state (18 atoms, 63 k-points, further k-points of its own for the field's response): 8 s on 16 vCPUs (AMD EPYC).", "Our DFT code, RPA@r²SCAN dielectric matrix at one q-point with its ground state (18 atoms, 3 k-points, 742 empty bands, 150 eV screening cutoff): 13 s on 16 vCPUs (Intel Xeon).", "Our DFT code, DD-RSH-CAM single point (18 atoms, 30 k-points): 22 s on 16 vCPUs (Intel Xeon).", "Our DFT code, r²SCAN single point (18 atoms, 63 k-points): 14 s on 4 vCPUs (Intel Xeon).", "Our DFT code, HSE06 single point (18 atoms, 30 k-points): 28 s on 16 vCPUs (Intel Xeon).", "Our DFT code, r²SCAN single point with band energies (18 atoms, 135 k-points, bands at 4 k-points): 21 s on 4 vCPUs (Intel Xeon).", "Our DFT code, r²SCAN DFPT Γ-point phonons, permittivity and Born charges with their ground state (18 atoms, 63 k-points, further k-points of its own for the field's response): 24 s on 16 vCPUs (AMD EPYC).", "pydefect, finite-size charge corrections, 18 runs: 1 to 4 s each on 4 vCPUs (AMD EPYC), summing to 46 s.", "Its runs, timed or not, include those on the perfect crystal, and the semilocal search for the defect's structures."]}}